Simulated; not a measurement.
{"formula": "NaSi2O4(OH)·H2O", "space_group": "Fdd2", "property": "refractive index and optical absorption", "method": {"name": "r²SCAN by independent particles, moved to HSE06's gap, without excitons, local fields, phonons or spin–orbit coupling", "program": "dft", "known_error": "In our tests on 54 crystals with direct gaps over 1.2 eV, it missed the refractive index measured below the gap by 3% on average, while Abbe numbers were about a quarter too high, and absorption near the edge was often only half the measured."}, "notes": ["The onsets share the error of HSE06's gap. In our tests on 19 crystals other than halides to which it gave over 6 eV, HSE06 missed the measured gap, mostly an edge of absorption, by 0.65 eV on average, and was usually too narrow.", "The remaining notes are on the crystal's structure and ground state.", "The gap in r²SCAN is typically 20 to 30% too narrow, by our tests."], "structure": {"cell": {"a": 15.942, "b": 18.212, "c": 7.116}, "sites": [["Na", "16b", 0.1104, 0.0119, 0], ["H", "16b", 0.0038, 0.38, 0.6067], ["H", "16b", 0.0158, 0.3866, 0.389], ["H", "16b", 0.0888, 0.4255, 0.171], ["Si", "16b", 0.0249, 0.1588, 0.5127], ["Si", "16b", 0.1038, 0.2734, 0.7589], ["O", "16b", 0.0086, 0.4153, 0.5056], ["O", "16b", 0.0147, 0.3139, 0.8097], ["O", "16b", 0.0431, 0.3536, 0.1706], ["O", "16b", 0.0785, 0.0862, 0.4553], ["O", "16b", 0.0919, 0.2246, 0.5683], ["O", "16b", 0.1196, 0.4745, 0.1869]], "relaxed_in": "r²SCAN", "starting_structure": "a measured one from the Crystallography Open Database"}, "values": {"refractive_index_at_long_wavelengths": 1.5, "electronic_permittivity": 2.24, "refractive_index_at_589_nm": 1.51, "refractive_index_at_589_nm_by_polarisation": {"along a": 1.49, "along b": 1.51, "along c": 1.52}, "birefringence_at_long_wavelengths": 0.023, "birefringence_at_589_nm": 0.023, "abbe_number": 82, "onset_of_direct_absorption_at_1_per_μm_eV": 7.2, "onset_above_band_gap_eV": 0.22, "onset_of_direct_absorption_at_10_per_μm_eV": 8.73, "direct_absorption_at_589_nm_per_μm": 0, "efficiency_of_an_ideal_solar_cell_0.5_μm_thick_by_direct_absorption_percent": 0.0}, "measured": ["Measured: refractive index 1.523 (at 589 nm, greatest principal value).", "Measured: refractive index 1.507 (grumantite, at 589 nm, middle principal value).", "Measured: refractive index 1.523 (grumantite, at 589 nm, greatest principal value).", "Measured: refractive index 1.494 (at 589 nm, least principal value)."], "ground_state": {"method": "r²SCAN", "program": "dft", "energy_above_hull_meV_per_atom": 0, "magnetic_order": "none"}, "notes_on_the_results": {"notes": ["Every transition is moved up by 1.16 eV, which makes the least direct gap 7.00 eV, as in HSE06. That is also its band gap, to within 0.02 eV.", "The transition across r²SCAN's least direct gap, at Γ, is weak: its Kane energy 2|p|²/m is 0.60 eV, as a mean over polarisations (0.36 along a, 1.4 along b and 0.07 along c). That is summed over the 3 transitions within about 0.03 eV of the lowest. The first transition at that point whose mean Kane energy is 1 eV or more lies 1.55 eV higher.", "Some polarisation reaches 1 per μm at 7.07 eV, and at 7.24 eV all of them do, a spread of 0.17 eV. By axis, it is first reached at 7.19 eV along a, 7.07 eV along b and 7.24 eV along c.", "Up to 14 eV, the mean ε₂, smoothed, has a peak of 2.2 at 12.0 eV."]}, "run_times": {"this_property": ["HSE06 single point with band energies (48 atoms, 12 k-points, bands at 1 k-point): 1.9 min on 16 vCPUs (AMD EPYC).", "r²SCAN single point with independent-particle optics (48 atoms, 32 k-points, 129 empty bands): 20 min on 4 vCPUs (AMD EPYC).", "r²SCAN single point with independent-particle optics (48 atoms, 32 k-points, 1 k-point for the optics, 87 empty bands): 28 s on 16 vCPUs (AMD EPYC).", "Together these used 2.0 vCPU-hours."]}}